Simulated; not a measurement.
{"series": "Guests making the same hops into vacancies of amorphous Ru₃₇Ta₃₇N₂₆, in which only the guest changes", "guest": "W", "host": "amorphous Ru₃₇Ta₃₇N₂₆", "what": "One W atom on a site of Ru or Ta, hopping into a vacancy of that site's element beside it. A real glass needn't diffuse by vacancies, which can close up, above all when it's warm.", "method": "Plane-wave PAW DFT in our DFT code, in neutral cells at the host's own lattice, with a Gaussian smearing of 0.1 eV and no vibrational terms. r²SCAN relaxed the atoms to about 0.025 eV/Å, and ran climbing-image elastic bands to 0.06, at the one k-point (¼, ¼, ¼) and without the program's default test that a top has only one unstable direction. Its energies are single points with a search for lower electronic states, on a shifted 2×2×2 mesh, with a smooth cutoff centred on 510 eV, and are extrapolated to no smearing. PBEsol and RPBE have the same structures, scaled to the host's volume in that functional, with no relaxation or search of their own, so a very low barrier can come out negative. They start from r²SCAN's state, or for a foreign guest from V to Ni afresh, with a moment on it.", "search": "The learned potential PET-MAD-S 1.6 tried 24 random vacancies, each with up to three of its nearest like atoms. 21 stayed open at both ends of a hop with a barrier, and each took its easiest such hop. r²SCAN ran 12 of them for the host's own atom, and these are among those that it confirmed. So they aren't a fair sample of all its sites, and probably favour that atom over a guest. A guest starts from that atom's band. The potential also relaxed three bowed paths for it, and r²SCAN ran the lowest that went another way, if that was about as low. Other neighbours' hops, and the vacancy's way back round the guest, weren't tried.", "definitions": "The substitution energy is that of exchanging a host atom for the guest, with both elements as reservoirs. It and the binding count from any lower state to which the host relaxed once its atom was put back (host_settled_by_eV). A vacancy's formation energy is against its own element too. The binding is positive where the guest makes the vacancy cheaper to form. The barrier is the path's top over its start. The activation over the host's own atom is the guest's barrier, less that atom's on the same hop and less the binding. An element's reference is its crystal, relaxed in each functional: body-centred cubic W; hexagonal close-packed Ru; body-centred cubic Ta. A rate is (kT/h) exp(−barrier/kT), with that prefactor assumed, for a guest that is already at the start. It ignores the hop back, and so is no rate of diffusion. Neighbours lie within 0.45 Å of the sum of the two covalent radii. Charges and volumes are Bader's, and are null where the program warned of unstable basins at or beside the guest, and for Be, whose charges proved erratic. Moments are Hirshfeld's, and in a host that is otherwise no magnet a small one on the cell alone may be an artefact. atoms_near lists those within 3.6 Å of the guest, by their x, y and z from it in Å. band is at the one k-point, and gives each image's distance of the guest from its start in Å, and its energy in eV. Of the other bands, an unfinished one was usually stopped as too high, so its top is no saddle, and one to no well ends under 0.05 eV below its top. band's_warnings are the program's own codes. estimated_change_at_a_relaxed_volume_eV comes from the pressures and the bulk modulus, and isn't included in any value.", "lab_check": "This sort of host hasn't been checked. In metallic glasses, changes between guests in the main method's mean activation over the host's own atom missed those in measured activation energies of diffusion by 105% of their size.", "known_errors": "Sites differ, and one guest's barriers in one host scatter by a median 60% of their mean. A missed path leaves a barrier too high. Twice as many bowed paths from another seed moved 48 barriers by a mean of 0.000 eV (0.0% of their mean size). Going from the one k-point to the mesh moved 1309 barriers of voids and vacancies by a mean of 0.05 eV (5% of their mean size), and a 3×3×3 mesh then moved 16 voids' barriers by a mean of 0.02 eV (1% of their mean size). VASP's r²SCAN, on the same structures, differed from 23 barriers by a mean of 0.005 eV (0.5% of their mean size). The test of a top's order left 13 voids' barriers unchanged, 12 of them in metallic glasses. Three more, in trial cells of nitrides, gave no comparison, as the repeat found a lower start. No larger cell was tried.", "the_host": {"cells": "3 periodic cells with no surface, chosen from four or five for a low energy and no strong Bragg peak, though so small a cell can be partly ordered or demixed. Learned potentials quenched them from the melt (NEP89, under 1 GPa, at about 40 and 100 K/ps), with springs to keep hot anions from pairing. The learned PET-MAD-S 1.6 annealed each briefly and kept whichever of 540 or more local disturbances, swaps of unlike atoms among them, lowered it, and r²SCAN relaxed it to about zero stress. Such a glass can still settle further, and a deposited film can be more porous, less pure or crystalline.", "atoms_in_a_cell": {"N": 28, "Ru": 40, "Ta": 40}, "in_r²SCAN_without_spin": {"density_g_cm3": 13.24, "one_cell's_rough_bulk_modulus_GPa": 230, "states_at_the_Fermi_level_per_eV_and_atom": 0.48, "mean_Bader_charges_e": {"N": -1.59, "Ru": -0.57, "Ta": 1.68}}}, "over_the_hops": {"on_Ru_sites": {"substitution_energy_eV": {"count": 2, "mean": {"r²SCAN": 0.74, "PBEsol": 0.59, "RPBE": 0.64}, "r²SCAN's_range": [0.6, 0.88], "r²SCAN's_standard_error": 0.14, "methods'_agreement_beyond_0.05_eV": {"on_each_member's_sign": {"agree": 2, "disagree": 0}, "on_each_pair's_order": {"agree": 1, "disagree": 0}}}, "binding_to_the_vacancy_eV": {"count": 2, "mean": {"r²SCAN": 0.2, "PBEsol": 0.12, "RPBE": 0.15}, "r²SCAN's_range": [0.16, 0.24], "r²SCAN's_standard_error": 0.04, "methods'_agreement_beyond_0.05_eV": {"on_each_member's_sign": {"agree": 1, "disagree": 0, "too_close_to_tell": 1}, "on_each_pair's_order": {"agree": 0, "disagree": 1}}}, "barrier_eV": {"count": 2, "mean": {"r²SCAN": 1.15, "PBEsol": 0.99, "RPBE": 1.09}, "r²SCAN's_range": [0.37, 1.93], "r²SCAN's_standard_error": 0.78, "methods'_agreement_beyond_0.05_eV": {"on_each_member's_sign": {"agree": 2, "disagree": 0}, "on_each_pair's_order": {"agree": 1, "disagree": 0}}}, "activation_over_the_host's_own_atom_eV": {"count": 2, "mean": {"r²SCAN": -0.51, "PBEsol": -0.52, "RPBE": -0.42}, "r²SCAN's_range": [-0.63, -0.4], "r²SCAN's_standard_error": 0.11, "methods'_agreement_beyond_0.05_eV": {"on_each_member's_sign": {"agree": 2, "disagree": 0}, "on_each_pair's_order": {"agree": 1, "disagree": 0}}}}, "on_Ta_sites": {"substitution_energy_eV": {"count": 2, "mean": {"r²SCAN": 1.43, "PBEsol": 1.22, "RPBE": 1.27}, "r²SCAN's_range": [1.39, 1.47], "r²SCAN's_standard_error": 0.04, "methods'_agreement_beyond_0.05_eV": {"on_each_member's_sign": {"agree": 2, "disagree": 0}, "on_each_pair's_order": {"agree": 0, "disagree": 0, "too_close_to_tell": 1}}}, "binding_to_the_vacancy_eV": {"count": 2, "mean": {"r²SCAN": 0.07, "PBEsol": -0.07, "RPBE": 0.08}, "r²SCAN's_range": [-0.04, 0.18], "r²SCAN's_standard_error": 0.11, "methods'_agreement_beyond_0.05_eV": {"on_each_member's_sign": {"agree": 0, "disagree": 1, "too_close_to_tell": 1}, "on_each_pair's_order": {"agree": 0, "disagree": 1}}}, "barrier_eV": {"count": 2, "mean": {"r²SCAN": 1.67, "PBEsol": 1.62, "RPBE": 1.67}, "r²SCAN's_range": [1.62, 1.72], "r²SCAN's_standard_error": 0.05, "methods'_agreement_beyond_0.05_eV": {"on_each_member's_sign": {"agree": 2, "disagree": 0}, "on_each_pair's_order": {"agree": 0, "disagree": 1}}}, "activation_over_the_host's_own_atom_eV": {"count": 2, "mean": {"r²SCAN": 0.1, "PBEsol": 0.13, "RPBE": 0.09}, "r²SCAN's_range": [0.07, 0.12], "r²SCAN's_standard_error": 0.03, "methods'_agreement_beyond_0.05_eV": {"on_each_member's_sign": {"agree": 2, "disagree": 0}, "on_each_pair's_order": {"agree": 0, "disagree": 0, "too_close_to_tell": 1}}}}}, "hops": [{"hop": 1, "cell": 1, "between_sites_of": "Ru", "barrier_eV": {"r²SCAN": 0.37, "PBEsol": 0.29, "RPBE": 0.31}, "end_over_start_eV": {"r²SCAN": 0.19, "PBEsol": -0.08, "RPBE": 0.08}, "substitution_energy_eV": {"r²SCAN": 0.6, "PBEsol": 0.54, "RPBE": 0.52}, "binding_to_the_vacancy_eV": {"r²SCAN": 0.16, "PBEsol": 0.2, "RPBE": 0.1}, "activation_over_the_host's_own_atom_eV": {"r²SCAN": -0.63, "PBEsol": -0.65, "RPBE": -0.51}, "barrier_of_the_host's_own_atom_eV": {"r²SCAN": 0.83, "PBEsol": 0.74, "RPBE": 0.73}, "vacancy's_formation_energy_with_no_guest_eV": {"PBEsol": 1.61, "RPBE": 1.44}, "log10_of_the_hop's_rate_per_s": {"100 °C": {"r²SCAN": 7.9, "PBEsol": 9.0, "RPBE": 8.7, "spread": 1.1}, "400 °C": {"r²SCAN": 10.4, "PBEsol": 11.0, "RPBE": 10.8, "spread": 0.6}}, "in_r²SCAN": {"with_no_vacancy": {"distance_from_the_site_Å": 0.2, "neighbours": {"Ru": {"count": 8, "shortest_Å": 2.48, "mean_Å": 2.82}, "Ta": {"count": 5, "shortest_Å": 2.69, "mean_Å": 2.9}}, "charge_e": 0.3, "volume_Å³": 15.6, "moment_μB": 0.0}, "at_the_start": {"neighbours": {"Ru": {"count": 6, "shortest_Å": 2.56, "mean_Å": 2.83}, "Ta": {"count": 6, "shortest_Å": 2.68, "mean_Å": 3.04}}, "charge_e": 0.25, "volume_Å³": 17.1, "moment_μB": 0.0, "atoms_near": "Ru -1.68 1.15 -1.55; Ru 0.05 -1.17 2.29; Ta -2.37 -0.91 0.85; Ta 2.34 1.33 -0.01; Ru 1.03 1.33 2.12; Ru -0.48 -2.68 -0.02; Ta 0.67 0.30 -2.67; Ru -1.64 0.95 2.43; Ta -0.84 2.97 0.43; Ta -1.75 -1.42 -2.28; Ru 0.71 2.75 -1.69; Ru 2.97 -0.97 -1.66"}, "at_the_top": {"neighbours": {"Ru": {"count": 6, "shortest_Å": 2.44, "mean_Å": 2.92}, "Ta": {"count": 7, "shortest_Å": 2.73, "mean_Å": 3.14}}, "charge_e": 0.23, "volume_Å³": 18.2, "moment_μB": 0.0, "atoms_near": "Ru -1.31 -2.06 0.06; Ru -0.93 -0.39 2.31; Ta 1.44 2.32 0.15; Ru 2.23 -0.13 -1.60; Ta -0.07 1.17 -2.51; Ta 0.52 -1.88 -2.30; Ru 0.21 2.07 2.24; Ta -3.08 -0.07 0.83; Ru -2.28 1.88 -1.35; Ta 2.33 -2.34 0.20; Ta -2.46 -0.66 -2.19; Ru 0.22 -2.79 2.14; Ta 2.32 -0.64 2.65"}, "moving_most_across_the_top": "the guest", "at_the_end": {"neighbours": {"Ru": {"count": 6, "shortest_Å": 2.49, "mean_Å": 2.83}, "Ta": {"count": 6, "shortest_Å": 2.69, "mean_Å": 3.0}}, "charge_e": 0.04, "volume_Å³": 17.6, "moment_μB": 0.0}, "jump_Å": 1.88, "neighbours_left_behind": 5, "other_atoms_that_moved_over_1_Å": [], "band": [[0.0, 0.0], [0.2, 0.09], [0.7, 0.22], [1.1, 0.34], [1.5, 0.16], [1.7, 0.04], [1.8, 0.14], [1.8, 0.2], [1.9, 0.12]], "band's_warnings": ["neb_end_point"], "moved_with_spin": false, "rise_in_the_cell's_pressure_from_start_to_top_GPa": -0.11, "estimated_change_at_a_relaxed_volume_eV": {"barrier": -0.01}}}, {"hop": 2, "cell": 1, "between_sites_of": "Ta", "doubts": ["Some of these results are doubtful; see the notes after them."], "barrier_eV": {"r²SCAN": 1.72, "PBEsol": 1.46, "RPBE": 1.86}, "end_over_start_eV": {"r²SCAN": 0.91, "PBEsol": 0.51, "RPBE": 0.9}, "substitution_energy_eV": {"r²SCAN": 1.47, "PBEsol": 1.24, "RPBE": 1.29}, "binding_to_the_vacancy_eV": {"r²SCAN": 0.18, "PBEsol": -0.12, "RPBE": 0.2}, "activation_over_the_host's_own_atom_eV": {"r²SCAN": 0.07, "PBEsol": 0.14, "RPBE": 0.09}, "barrier_of_the_host's_own_atom_eV": {"r²SCAN": 1.47, "PBEsol": 1.43, "RPBE": 1.57}, "vacancy's_formation_energy_with_no_guest_eV": {"r²SCAN": 2.0, "PBEsol": 2.26, "RPBE": 1.8}, "log10_of_the_hop's_rate_per_s": {"100 °C": {"r²SCAN": -10.4, "PBEsol": -6.8, "RPBE": -12.2, "spread": 5.4}, "400 °C": {"r²SCAN": 0.3, "PBEsol": 2.2, "RPBE": -0.7, "spread": 2.9}}, "in_r²SCAN": {"with_no_vacancy": {"distance_from_the_site_Å": 0.0, "neighbours": {"N": {"count": 3, "shortest_Å": 2.05, "mean_Å": 2.12}, "Ru": {"count": 5, "shortest_Å": 2.66, "mean_Å": 2.87}, "Ta": {"count": 7, "shortest_Å": 2.84, "mean_Å": 3.13}}, "charge_e": 1.11, "volume_Å³": 13.9, "moment_μB": 0.0}, "at_the_start": {"neighbours": {"N": {"count": 2, "shortest_Å": 1.96, "mean_Å": 2.03}, "Ru": {"count": 3, "shortest_Å": 2.42, "mean_Å": 2.54}, "Ta": {"count": 7, "shortest_Å": 3.02, "mean_Å": 3.25}}, "charge_e": 1.24, "volume_Å³": 15.0, "moment_μB": 0.0, "atoms_near": "N -1.90 0.46 -0.23; N -0.76 -1.95 0.20; Ru 0.61 2.06 1.11; Ru 0.74 1.49 -1.78; Ru 2.05 -0.89 -1.63; Ta -2.04 1.45 1.68; Ta 0.78 -2.90 -0.77; Ta 3.00 0.71 0.42; Ta -1.55 2.45 -1.20; Ta -2.42 -2.07 -1.01; N -1.65 -0.93 2.75; Ta -0.07 0.09 3.50; Ta -0.43 -2.74 2.16; N 1.54 -2.94 1.23; Ru 1.97 -1.37 2.62"}, "at_the_top": {"neighbours": {"N": {"count": 2, "shortest_Å": 2.06, "mean_Å": 2.11}, "Ru": {"count": 5, "shortest_Å": 2.41, "mean_Å": 2.8}, "Ta": {"count": 5, "shortest_Å": 2.96, "mean_Å": 3.39}}, "charge_e": 1.22, "volume_Å³": 16.1, "moment_μB": 0.0, "atoms_near": "N -1.43 1.04 1.06; N -0.71 -1.65 1.20; Ru 0.64 2.18 -0.83; Ru 2.31 -0.93 -0.41; Ru 0.41 1.95 1.87; Ta 0.72 -2.84 0.42; Ru 1.57 0.36 -2.53; N -2.86 -0.91 -1.18; Ru 0.59 -2.22 -2.39; Ta -2.43 -2.32 0.33; Ta 2.85 0.74 1.67; Ta -1.81 2.95 0.14"}, "moving_most_across_the_top": "the guest", "at_the_end": {"neighbours": {"N": {"count": 3, "shortest_Å": 2.05, "mean_Å": 2.28}, "Ru": {"count": 6, "shortest_Å": 2.4, "mean_Å": 2.81}, "Ta": {"count": 6, "shortest_Å": 2.96, "mean_Å": 3.26}}, "charge_e": 1.17, "volume_Å³": 14.1, "moment_μB": 0.0}, "jump_Å": 2.28, "neighbours_left_behind": 5, "other_atoms_that_moved_over_1_Å": ["N 1.2"], "band": [[0.0, 0.0], [0.1, 0.09], [0.2, 0.33], [0.5, 0.71], [0.8, 1.37], [1.2, 1.67], [1.6, 1.39], [1.8, 1.18], [2.0, 1.05], [2.2, 0.88], [2.3, 0.88]], "moved_with_spin": false, "rise_in_the_cell's_pressure_from_start_to_top_GPa": -1.74, "estimated_change_at_a_relaxed_volume_eV": {"barrier": -0.12}}, "notes_on_the_results": {"doubts": ["At the start, a host atom lies over 1 Å from its place in the hop of the host's own atom."]}}, {"hop": 3, "cell": 2, "between_sites_of": "Ta", "barrier_eV": {"r²SCAN": 1.62, "PBEsol": 1.77, "RPBE": 1.48}, "end_over_start_eV": {"r²SCAN": 0.3, "PBEsol": 0.28, "RPBE": 0.12}, "substitution_energy_eV": {"r²SCAN": 1.39, "PBEsol": 1.19, "RPBE": 1.25}, "binding_to_the_vacancy_eV": {"r²SCAN": -0.04, "PBEsol": -0.02, "RPBE": -0.03}, "activation_over_the_host's_own_atom_eV": {"r²SCAN": 0.12, "PBEsol": 0.11, "RPBE": 0.08}, "barrier_of_the_host's_own_atom_eV": {"r²SCAN": 1.54, "PBEsol": 1.68, "RPBE": 1.43}, "vacancy's_formation_energy_with_no_guest_eV": {"r²SCAN": 2.91, "PBEsol": 3.19, "RPBE": 2.65}, "log10_of_the_hop's_rate_per_s": {"100 °C": {"r²SCAN": -9.0, "PBEsol": -11.0, "RPBE": -7.1, "spread": 3.9}, "400 °C": {"r²SCAN": 1.0, "PBEsol": -0.1, "RPBE": 2.1, "spread": 2.2}}, "in_r²SCAN": {"with_no_vacancy": {"distance_from_the_site_Å": 0.0, "neighbours": {"N": {"count": 3, "shortest_Å": 2.0, "mean_Å": 2.06}, "Ru": {"count": 4, "shortest_Å": 2.51, "mean_Å": 2.87}, "Ta": {"count": 6, "shortest_Å": 2.97, "mean_Å": 3.21}}, "charge_e": 1.37, "volume_Å³": 14.7, "moment_μB": 0.0}, "at_the_start": {"neighbours": {"N": {"count": 3, "shortest_Å": 1.94, "mean_Å": 2.04}, "Ru": {"count": 4, "shortest_Å": 2.46, "mean_Å": 2.86}, "Ta": {"count": 4, "shortest_Å": 2.99, "mean_Å": 3.14}}, "charge_e": 1.51, "volume_Å³": 14.6, "moment_μB": 0.0, "atoms_near": "N -0.38 -1.81 0.58; N 0.52 1.76 0.98; N 1.98 -0.49 0.53; Ru 0.23 0.07 -2.45; Ru -2.20 0.36 -1.42; Ru -1.18 2.60 0.07; Ta 2.64 0.39 -1.34; Ta -2.88 0.87 1.04; Ta -2.40 -2.05 0.43; Ta 2.42 1.24 1.69; Ru -1.78 -2.03 -2.20; N -2.57 -0.89 2.19; Ru 1.09 2.61 -2.17"}, "at_the_top": {"neighbours": {"N": {"count": 2, "shortest_Å": 1.88, "mean_Å": 1.99}, "Ru": {"count": 3, "shortest_Å": 2.43, "mean_Å": 2.57}, "Ta": {"count": 5, "shortest_Å": 2.99, "mean_Å": 3.31}}, "charge_e": 1.41, "volume_Å³": 16.0, "moment_μB": 0.0, "atoms_near": "N -0.57 -1.10 1.42; N 1.89 0.36 0.81; Ru 0.15 1.01 -2.20; Ru -2.07 1.19 -0.78; Ru -1.78 -1.15 -1.78; Ta -2.54 -1.31 0.88; Ta 2.48 1.47 -0.95; N 0.60 2.75 1.55; Ta 0.07 -2.95 1.44; N 1.75 -2.95 0.41; Ru 2.37 -0.45 -2.60; Ta 3.18 -1.24 1.02"}, "moving_most_across_the_top": "the guest", "at_the_end": {"neighbours": {"N": {"count": 2, "shortest_Å": 1.95, "mean_Å": 2.12}, "Ru": {"count": 7, "shortest_Å": 2.58, "mean_Å": 2.81}, "Ta": {"count": 5, "shortest_Å": 2.87, "mean_Å": 3.3}}, "charge_e": 1.19, "volume_Å³": 14.5, "moment_μB": 0.0}, "jump_Å": 2.77, "neighbours_left_behind": 6, "other_atoms_that_moved_over_1_Å": [], "band": [[0.0, 0.0], [0.1, 0.15], [0.4, 1.05], [1.0, 1.63], [1.5, 1.47], [2.1, 1.0], [2.5, 0.7], [2.7, 0.53], [2.8, 0.38]], "moved_with_spin": false, "rise_in_the_cell's_pressure_from_start_to_top_GPa": 1.1, "estimated_change_at_a_relaxed_volume_eV": {"barrier": 0.04}}}, {"hop": 4, "cell": 3, "between_sites_of": "Ru", "barrier_eV": {"r²SCAN": 1.93, "PBEsol": 1.69, "RPBE": 1.87}, "end_over_start_eV": {"r²SCAN": 1.51, "PBEsol": 1.27, "RPBE": 1.36}, "substitution_energy_eV": {"r²SCAN": 0.88, "PBEsol": 0.64, "RPBE": 0.76}, "binding_to_the_vacancy_eV": {"r²SCAN": 0.24, "PBEsol": 0.04, "RPBE": 0.21}, "activation_over_the_host's_own_atom_eV": {"r²SCAN": -0.4, "PBEsol": -0.39, "RPBE": -0.32}, "barrier_of_the_host's_own_atom_eV": {"r²SCAN": 2.09, "PBEsol": 2.05, "RPBE": 1.98}, "vacancy's_formation_energy_with_no_guest_eV": {"r²SCAN": 0.49, "PBEsol": 0.74, "RPBE": 0.46}, "log10_of_the_hop's_rate_per_s": {"100 °C": {"r²SCAN": -13.2, "PBEsol": -10.0, "RPBE": -12.4, "spread": 3.2}, "400 °C": {"r²SCAN": -1.3, "PBEsol": 0.5, "RPBE": -0.9, "spread": 1.8}}, "in_r²SCAN": {"with_no_vacancy": {"distance_from_the_site_Å": 0.2, "neighbours": {"N": {"count": 2, "shortest_Å": 2.06, "mean_Å": 2.39}, "Ru": {"count": 5, "shortest_Å": 2.82, "mean_Å": 2.96}, "Ta": {"count": 8, "shortest_Å": 2.7, "mean_Å": 3.07}}, "charge_e": 0.25, "volume_Å³": 17.0, "moment_μB": 0.0}, "at_the_start": {"neighbours": {"N": {"count": 2, "shortest_Å": 2.02, "mean_Å": 2.03}, "Ru": {"count": 4, "shortest_Å": 2.76, "mean_Å": 2.85}, "Ta": {"count": 7, "shortest_Å": 2.68, "mean_Å": 3.03}}, "charge_e": 0.6, "volume_Å³": 15.7, "moment_μB": 0.0, "atoms_near": "N 1.10 0.74 -1.52; N 0.41 -1.93 -0.52; Ta -1.93 0.04 1.86; Ta -0.98 1.40 -2.09; Ru -1.36 2.29 0.73; Ru -0.98 -1.62 -2.11; Ru 0.64 1.45 2.36; Ta 0.76 -1.15 2.51; Ta 1.38 2.49 -0.36; Ru -2.88 0.26 -0.68; Ta -1.39 -2.79 0.22; Ta 1.74 -1.91 -2.08; N 2.64 -1.60 1.64; N -0.17 -2.97 1.97"}, "at_the_top": {"neighbours": {"N": {"count": 3, "shortest_Å": 2.11, "mean_Å": 2.15}, "Ru": {"count": 2, "shortest_Å": 2.97, "mean_Å": 3.15}, "Ta": {"count": 9, "shortest_Å": 2.69, "mean_Å": 3.11}}, "charge_e": 0.7, "volume_Å³": 15.9, "moment_μB": 0.0}, "moving_most_across_the_top": "the guest", "at_the_end": {"neighbours": {"N": {"count": 2, "shortest_Å": 2.03, "mean_Å": 2.04}, "Ru": {"count": 1, "shortest_Å": 2.51, "mean_Å": 2.51}, "Ta": {"count": 9, "shortest_Å": 2.78, "mean_Å": 3.02}}, "charge_e": 0.31, "volume_Å³": 18.3, "moment_μB": 0.0}, "jump_Å": 3.13, "neighbours_left_behind": 9, "other_atoms_that_moved_over_1_Å": [], "band": [[0.0, 0.0], [0.5, 0.63], [1.2, 1.31], [1.7, 1.35], [1.9, 1.63], [2.2, 1.85], [2.7, 1.63], [3.1, 1.47], [3.1, 1.32]], "moved_with_spin": false, "rise_in_the_cell's_pressure_from_start_to_top_GPa": -0.31, "estimated_change_at_a_relaxed_volume_eV": {"barrier": -0.01}}}], "run_times": ["r²SCAN relaxations and elastic bands in our DFT code, for a hop into a vacancy, 4 runs (107 atoms): 36 to 71 s each on one H200.", "searches for lower electronic states, and single points in r²SCAN, PBEsol and RPBE, in our DFT code, 6 runs (107 to 108 atoms): 45 to 153 s each on one H200.", "a search for paths on the learned potential PET-MAD-S 1.6, 4 runs (107 atoms): 425 to 581 s each on 4 vCPUs (AMD EPYC).", "r²SCAN relaxations and elastic bands in our DFT code, for a hop into a vacancy, 4 runs (107 atoms): 688 to 1,682 s each on 16 vCPUs (AMD EPYC 9755, Intel Xeon, Intel Xeon 6975P-C).", "searches for lower electronic states, and single points in r²SCAN, PBEsol and RPBE, in our DFT code, 8 runs (107 to 108 atoms): 1,185 to 8,604 s each on 16 vCPUs (AMD EPYC, AMD EPYC 9755, Intel Xeon, Intel Xeon 6975P-C).", "r²SCAN relaxations in our DFT code, of a guest on the host's site, 4 runs (108 atoms): 225 to 402 s each on 8 vCPUs (AMD EPYC).", "r²SCAN relaxation of an element's crystal in our DFT code, 3 runs (1 to 2 atoms): 9 to 12 s each on 8 vCPUs (AMD EPYC).", "PBEsol relaxation of an element's crystal in our DFT code, 3 runs (1 to 2 atoms): 7 to 9 s each on 8 vCPUs (AMD EPYC).", "RPBE relaxation of an element's crystal in our DFT code, 3 runs (1 to 2 atoms): 8 to 9 s each on 8 vCPUs (AMD EPYC).", "searches for lower electronic states, and single points in r²SCAN, PBEsol and RPBE, in our DFT code (108 atoms): 48 s on one H100."]}